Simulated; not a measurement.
{"subject": "Diffusion of one In adatom at an A step (with a square microfacet) of Ru(0001)", "series": ["Adatoms at an A step (with a square microfacet) of Ru(0001), in which the adatom changes", "In adatoms at an A step (with a square microfacet) of metals' close-packed faces, in which the substrate's metal changes"], "substrate": "The cell has Ru₁₀₈ and one adatom, in 8.07 × 19.12 Å at 90°, and is 24.5 Å high. It was cut from the hcp crystal (a = 2.691 Å in PBEsol, and r²SCAN+rVV10's c/a of 1.577), with close-packed rows along x, and its lowest 54 atoms are held. The slab is the vicinal (1 0 -1 8) face, whose straight steps have no kinks and lie only four or five rows apart. The clean slab was relaxed in each semilocal method, also from one random shake, which found nothing lower by over 0.02 eV. No other reconstruction was tried, whatever the real face does.", "method": {"PBEsol": "Plane-wave PAW in the DFT code, with a cutoff of 420 eV (the middle of a smooth one), 4 × 2 k-points shifted off Γ, Gaussian smearing of 0.15 eV extrapolated to zero, and a dipole correction. Sites and saddles were run without spin, unless a test of each found a lower magnetic state. Each site and saddle is converged to 0.03 eV/Å on DFT's own forces, and each saddle's DFT curvature along its path is negative or nearly zero, unless a doubt says otherwise. Forces had an SCF tolerance of 1e-6 eV an atom, which is looser than the default. Each energy had the default, and the program's search for lower electronic states. In a magnetic slab that search keeps the order of the slab's moments.", "r²SCAN+rVV10": "Converged in the same way at its own lattice constant (+0.2%), with a cutoff of 450 eV. Its points began at PBEsol's, and it had no search of its own for other sites or paths.", "RPBE": "Converged in the same way at its own lattice constant (+1.6%), with a cutoff of 420 eV. Its points began at PBEsol's, and it had no search of its own for other sites or paths.", "search": "The learned potential PET-MAD-S v1.6.0, corrected to this case's 26 PBEsol points, proposed the structures. From 18 unlike places it found 5 sites and traced 4 paths between sites, and 2 exchanges with one surface atom, of which DFT followed the lowest if it came within about 0.6 eV of the hops. Every energy here is DFT's, but which sites a saddle joins, and the stability of each point in other directions, rest on that corrected potential. An exchange that DFT didn't follow can still end far below the adatom's lowest site.", "left_out": "The energies have no zero-point or thermal part, and no spin–orbit coupling. The cell is neutral, and the surface has no defects but those named."}, "known_errors": ["Against 5 measured barriers along steps, r²SCAN+rVV10's median error is 35% (0.27 eV), and against 10 measured Ehrlich–Schwoebel barriers it is 0.15 eV (120% of their mean size), with 0.68 eV the worst. PBEsol's are 39% and 136%, and RPBE's 30% and 98%. Always guessing the median measured value would err by 18% and 0.05 eV (44%), so both miss our marks. It was noticed afterwards that one measured descent probably counts from a trap at the step's brink. Counted so, r²SCAN+rVV10's median error falls to 0.10 eV (85%), which still misses. Real steps have kinks, at which descent can be easier. On flat faces, mostly of metals, r²SCAN+rVV10's barriers have a median error of 26% against 87 measurements, which misses our mark of 20%.", "Against 26 measured adsorption energies of metal atoms, nearly all on metals, r²SCAN+rVV10's median error is 26% (0.53 eV; always guessing the measured median gives 15%), and it binds too strongly in 21. That misses our mark of 10%.", "A harder search from other starts, begun on another potential, was made for 7 random cases of this sort (1 slower one had not ended, and may do worse). It changed none of 27 barriers by over 0.03 eV, and 1 more had a value in only one of the searches. Rearranged structures are only met by chance, and it met one over 0.1 eV below the usual search's lowest in none of those cases.", "In 4 random cases at steps, one more layer with a finer k-mesh and more vacuum changed barriers by a mean of 0.02 eV (4% of their mean size) and at most 0.05 eV, and adsorption energies by a mean of 0.01 eV (1% or less of their mean size) and at most 0.01 eV. It changed one case's Ehrlich–Schwoebel barriers by more, from +0.09 to -0.06 eV by a hop, and from -0.07 to -0.16 by exchange. Wider terraces weren't tried. "], "meanings": "An adsorption energy is from the clean slab and the free atom, and is negative where the atom binds. The terrace's hop runs along the step, between the first and second rows behind the edge's own. A barrier for descending counts from the lowest site at the brink, or from the terrace's if the brink has none. An Ehrlich–Schwoebel barrier is the descent's saddle less that of the terrace's hop. In an exchange the adatom takes the place of an atom of the edge, and pushes it out to the step's foot. Exchange on the terrace and along the foot isn't covered, though on some (100) faces it is the terrace's easier move.", "doubts": ["Some of these results are doubtful; see the notes after them."], "energies_eV": {"barrier for hopping on the terrace": {"PBEsol": 0.091, "r²SCAN+rVV10": 0.092, "RPBE": 0.065}, "barrier for hopping along the step's foot": {"PBEsol": 0.402, "r²SCAN+rVV10": 0.406, "RPBE": 0.327}, "barrier for descending by a hop": {"PBEsol": 0.159, "r²SCAN+rVV10": 0.161, "RPBE": 0.103}, "Ehrlich–Schwoebel barrier, by a hop": {"PBEsol": 0.273, "r²SCAN+rVV10": 0.309, "RPBE": 0.209}, "energy at the step's foot, from the terrace": {"PBEsol": -0.961, "r²SCAN+rVV10": -0.972, "RPBE": -0.738}, "adsorption energy at the step's foot": {"PBEsol": -4.463, "r²SCAN+rVV10": -4.486, "RPBE": -3.437}}, "agreement_between_methods": ["The barrier for hopping along the step's foot spans 0.079 eV among these 3 methods, or 21% of their mean size.", "The adsorption energy at the step's foot spans 1.049 eV among these 3 methods, or 25% of their mean size.", "They agree on the sign of each energy that more than one of them gives."], "rates_per_second": {"about": "At 25, 100, 250 and 400 °C, for crossing one copy of that saddle from the site that its barrier counts from, by transition-state theory with no tunnelling or recrossing. Every method takes PBEsol's prefactors, which treat the adatom alone, on a held slab, as a quantum harmonic oscillator. The prefactors haven't been checked against measurements, and an error of 0.1 eV in a barrier changes a rate 49-fold at 25 °C and 5.6-fold at 400 °C.", "hopping on the terrace": {"prefactor": "1.2e12, 1.2e12, 1.2e12, 1.2e12 (from vibrations of 1.5, 1.5 and 3.5 THz at the site, and 1.9 and 3.5 THz across the saddle)", "note": "The barrier is under 3 kT from 25 °C in RPBE, and from 100 °C in PBEsol and r²SCAN+rVV10. The motion is then no longer by separate hops, and the rate is only a scale.", "PBEsol": "3.6e10, 7.4e10, 1.7e11, 2.6e11", "r²SCAN+rVV10": "3.5e10, 7.1e10, 1.6e11, 2.5e11", "RPBE": "9.9e10, 1.7e11, 2.9e11, 4.1e11", "fastest_over_slowest": "2.9, 2.3, 1.8, 1.6"}, "hopping along the step's foot": {"prefactor": "2.5e12, 2.5e12, 2.5e12, 2.5e12 (from vibrations of 2.1, 3.2 and 3.8 THz at the site, and 2.6 and 4.0 THz across the saddle)", "PBEsol": "4.1e5, 9.4e6, 3.4e8, 2.5e9", "r²SCAN+rVV10": "3.5e5, 8.3e6, 3.1e8, 2.3e9", "RPBE": "7.5e6, 9.7e7, 1.8e9, 9.0e9", "fastest_over_slowest": "22, 12, 5.8, 3.9"}, "descending by a hop": {"prefactor": "8.8e11, 8.8e11, 8.9e11, 8.9e11 (from vibrations of 1.2, 1.5 and 3.6 THz at the site, and 1.9 and 3.7 THz across the saddle)", "note": "The barrier is under 3 kT from 250 °C in RPBE, and from 400 °C in PBEsol and r²SCAN+rVV10. The motion is then no longer by separate hops, and the rate is only a scale.", "PBEsol": "1.8e9, 6.3e9, 2.6e10, 5.7e10", "r²SCAN+rVV10": "1.7e9, 5.9e9, 2.5e10, 5.5e10", "RPBE": "1.6e10, 3.6e10, 9.0e10, 1.5e11", "fastest_over_slowest": "9.6, 6.1, 3.6, 2.7"}}, "sites_and_saddles_in_PBEsol": {"terrace site": {"nearest_neighbours_A": "3 Ru at 2.76", "distance_beyond_the_edge's_row_A": -2.97, "height_over_the_edge's_row_A": 2.28, "most_displaced_atom_of_the_slab": "Ru, by 0.05 Å", "adatom's_Bader_charge_e": 0.35, "adatom's_Hirshfeld_moment_muB": 0.0, "change_in_the_work_function_eV": -0.21, "atoms_around_the_adatom_A": "In 0.00 0.00 0.00; Ru 1.39 1.27 -2.02; Ru -1.39 1.27 -2.02; Ru 0.00 -1.11 -2.53; Ru 0.00 3.42 -1.56; Ru 2.69 -1.05 -2.53; Ru -2.69 -1.05 -2.53"}, "saddle on the terrace": {"energy_over_the_terrace_site_eV": 0.091, "nearest_neighbours_A": "2 Ru at 2.70, 1 Ru at 3.16", "distance_beyond_the_edge's_row_A": -3.44, "height_over_the_edge's_row_A": 2.34, "most_displaced_atom_of_the_slab": "Ru, by 0.05 Å", "adatom's_Bader_charge_e": 0.36, "adatom's_Hirshfeld_moment_muB": 0.0, "change_in_the_work_function_eV": -0.22, "adatom's_rough_share_of_the_motion_along_the_path": 0.99, "atoms_around_the_adatom_A": "In 0.00 0.00 0.00; Ru -0.84 -0.62 -2.49; Ru 0.56 1.76 -1.97; Ru 1.88 -0.58 -2.47; Ru -2.16 1.72 -1.97; Ru 3.23 1.72 -1.98; Ru 0.53 -2.84 -2.99"}, "site at the brink": {"energy_over_the_terrace_site_eV": 0.204, "nearest_neighbours_A": "1 Ru at 2.72, 1 Ru at 2.78, 1 Ru at 2.79", "distance_beyond_the_edge's_row_A": -0.75, "height_over_the_edge's_row_A": 2.3, "most_displaced_atom_of_the_slab": "Ru, by 0.05 Å", "adatom's_Bader_charge_e": 0.33, "adatom's_Hirshfeld_moment_muB": 0.0, "change_in_the_work_function_eV": -0.2, "atoms_around_the_adatom_A": "In 0.00 0.00 0.00; Ru 0.00 -0.96 -2.55; Ru 1.37 1.28 -2.06; Ru -1.38 1.28 -2.06; Ru 2.68 -0.90 -2.53; Ru -2.69 -0.90 -2.53"}, "saddle of the descent by a hop": {"energy_over_the_terrace_site_eV": 0.364, "nearest_neighbours_A": "2 Ru at 2.67", "distance_beyond_the_edge's_row_A": 0.69, "height_over_the_edge's_row_A": 2.2, "most_displaced_atom_of_the_slab": "Ru, by 0.05 Å", "adatom's_Bader_charge_e": 0.36, "adatom's_Hirshfeld_moment_muB": 0.0, "change_in_the_work_function_eV": -0.29, "adatom's_rough_share_of_the_motion_along_the_path": 1.0, "atoms_around_the_adatom_A": "In 0.00 0.00 0.00; Ru -1.39 -0.19 -2.28; Ru 1.39 -0.19 -2.28; Ru 0.00 -2.31 -2.75; Ru 0.00 -0.37 -4.42; Ru -2.69 -2.35 -2.77; Ru 2.69 -2.35 -2.77; Ru -1.34 1.93 -3.88; Ru 1.34 1.93 -3.88"}, "site at the step's foot": {"energy_over_the_terrace_site_eV": -0.961, "nearest_neighbours_A": "1 Ru at 2.77, 2 Ru at 2.79, 1 Ru at 2.81, 1 Ru at 2.82", "distance_beyond_the_edge's_row_A": 2.45, "height_over_the_edge's_row_A": 0.24, "most_displaced_atom_of_the_slab": "Ru, by 0.07 Å", "adatom's_Bader_charge_e": 0.34, "adatom's_Hirshfeld_moment_muB": 0.0, "change_in_the_work_function_eV": -0.07, "atoms_around_the_adatom_A": "In 0.00 0.00 0.00; Ru 0.00 2.04 -1.88; Ru 1.38 -0.24 -2.41; Ru -1.38 -0.24 -2.41; Ru 1.35 -2.36 -0.74; Ru -1.35 -2.36 -0.74; Ru 0.00 -2.53 -2.88; Ru 2.70 2.02 -1.92; Ru -2.70 2.02 -1.92"}, "saddle along the step's foot": {"energy_over_the_terrace_site_eV": -0.56, "nearest_neighbours_A": "1 Ru at 2.65, 1 Ru at 2.77, 1 Ru at 2.95, 1 Ru at 2.96", "distance_beyond_the_edge's_row_A": 2.76, "height_over_the_edge's_row_A": 0.28, "most_displaced_atom_of_the_slab": "Ru, by 0.13 Å", "adatom's_Bader_charge_e": 0.36, "adatom's_Hirshfeld_moment_muB": 0.0, "change_in_the_work_function_eV": -0.09, "adatom's_rough_share_of_the_motion_along_the_path": 0.99, "atoms_around_the_adatom_A": "In 0.00 0.00 0.00; Ru 0.00 -0.57 -2.59; Ru 0.00 -2.64 -0.84; Ru 1.34 1.72 -1.99; Ru -1.34 1.72 -1.99; Ru 2.69 -0.52 -2.47; Ru -2.69 -0.52 -2.47; Ru 2.68 -2.61 -0.87; Ru -2.69 -2.61 -0.87"}}, "clean_surface": {"work_function_eV": {"PBEsol": 4.84, "r²SCAN+rVV10": 4.81, "RPBE": 4.54}, "largest_Hirshfeld_moment_of_an_atom_muB": {"PBEsol": 0.0, "r²SCAN+rVV10": 1.0, "RPBE": 0.0}}, "free_atom": {"moment_muB": {"PBEsol": 1.0, "r²SCAN+rVV10": 1.0, "RPBE": 1.0}}, "notes_on_the_results": {"doubts": ["The clean slab is magnetic in r²SCAN+rVV10 (up to 1.00 μB on an atom), but not in PBEsol and RPBE. That magnetism may be an error of the functional, which its values then carry."]}, "run_times": ["r²SCAN+rVV10 relaxation of a bulk metal in the DFT code (2 atoms): 12 s on 8 vCPUs (AMD EPYC).", "r²SCAN+rVV10 relaxation of a clean slab (108 atoms): 6,406 s on 16 vCPUs (AMD EPYC).", "PBEsol relaxation of a bulk metal in the DFT code (2 atoms): 8 s on 8 vCPUs (AMD EPYC).", "PBEsol relaxation of a clean slab, 2 runs (108 atoms): 129 to 625 s each on 16 vCPUs (AMD EPYC).", "search for sites and paths on the learned potential PET-MAD-S v1.6.0 (109 atoms): 267 s on 8 vCPUs (AMD EPYC).", "PBEsol single points that steer the search in the DFT code, 4 runs (109 atoms): 141 to 1,353 s each on 16 vCPUs (AMD EPYC 9755, Intel Xeon).", "search for sites and paths on the learned potential PET-MAD-S v1.6.0, corrected to the DFT points so far, 3 runs (109 atoms): 254 to 693 s each on 8 vCPUs (AMD EPYC).", "PBEsol points that settle a minimum, and its search for lower states, in the DFT code, 3 runs (109 atoms): 559 to 617 s each on 16 vCPUs (AMD EPYC, Intel Xeon).", "PBEsol points that settle a saddle, and its search for lower states, in the DFT code, 3 runs (109 atoms): 568 to 979 s each on 16 vCPUs (AMD EPYC, Intel Xeon).", "PBEsol single point of a clean slab, with the search for lower states, in the DFT code (108 atoms): 435 s on 16 vCPUs (AMD EPYC).", "PBEsol states of a free atom in the DFT code (1 atoms): 49 s on 8 vCPUs (AMD EPYC).", "PBEsol single points for the adatom's vibrations in the DFT code, 6 runs (109 atoms): 452 to 1,090 s each on 16 vCPUs (AMD EPYC 9755, Intel Xeon).", "r²SCAN+rVV10 single point of a clean slab, with the search for lower states, in the DFT code (108 atoms): 4,851 s on 16 vCPUs (AMD EPYC).", "r²SCAN+rVV10 states of a free atom in the DFT code (1 atoms): 169 s on 8 vCPUs (AMD EPYC).", "r²SCAN+rVV10 points that settle a minimum, and its search for lower states, in the DFT code, 3 runs (109 atoms): 2,785 to 4,539 s each on 32 vCPUs (AMD EPYC, Intel Xeon).", "r²SCAN+rVV10 points that settle a saddle, and its search for lower states, in the DFT code, 3 runs (109 atoms): 3,619 to 5,137 s each on 32 vCPUs (AMD EPYC, Intel Xeon).", "RPBE relaxation of a bulk metal in the DFT code (2 atoms): 8 s on 8 vCPUs (AMD EPYC).", "RPBE relaxation of a clean slab, 2 runs (108 atoms): 229 to 538 s each on 16 vCPUs (AMD EPYC).", "RPBE single point of a clean slab, with the search for lower states, in the DFT code (108 atoms): 675 s on 16 vCPUs (AMD EPYC).", "RPBE states of a free atom in the DFT code (1 atoms): 86 s on 8 vCPUs (AMD EPYC).", "RPBE points that settle a minimum, and its search for lower states, in the DFT code, 3 runs (109 atoms): 669 to 749 s each on 16 vCPUs (AMD EPYC, Intel Xeon).", "RPBE points that settle a saddle, and its search for lower states, in the DFT code, 3 runs (109 atoms): 641 to 3,217 s each on 16 vCPUs (AMD EPYC, Intel Xeon)."]}